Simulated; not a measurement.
{"formula": "ZnFeSiO4", "space_group": "Cmcm", "property": "magnetic ordering temperature, exchange couplings and magnons", "method": {"name": "r²SCAN+U (U = 2.5 eV on Fe) fit to collinear orders' energies, with a classical Monte Carlo", "program": "The DFT code and UppASD 6.0.2", "known_error": "On oxides and fluorides with a U it was mostly too low, and came within a quarter of the measured ordering temperature for 7 of 9 in our first test but only 1 of 11 in a second, where it gave 0.1 to 2 times the measured one, and it was far too high for a ferromagnetic iodide."}, "notes": ["These values belong to the calculated collinear order, which may well not be the real one, and another order would have others.", "The couplings are from the energies of collinear orders, with the relaxed crystal held. 15 runs were made, in cells of up to 28 atoms. The k-meshes have 30 to 60 points.", "The model leaves out anisotropy, which can hold a collinear order against a small gain.", "The Curie–Weiss temperature is much rougher than an ordering temperature, and can have the wrong sign where couplings compete.", "A coupling's neighbours are the number of such pairs that an atom of its first site has, on average.", "With the same couplings, quantum spins S would have mean-field and Curie–Weiss temperatures (S + 1)/S times as large as these classical ones.", "With a U the couplings and magnons may still be too strong. Classical spins order too low, which can hide that in the temperature.", "The remaining notes are on the crystal's structure and ground state.", "In our tests on oxides, the gap in r²SCAN with a U missed measured ones by 0.5 eV on average, and was about as often too wide as too narrow.", "r²SCAN+U can choose the wrong magnetic order, or give one to a crystal that really has none."], "caution": "Some of these results are doubtful; see the notes after them.", "structure": {"cell": {"a": 5.743, "b": 8.568, "c": 6.085}, "sites": [["Zn", "4c", 0, 0.3377, 0.25], ["Fe", "4a", 0, 0, 0], ["Si", "4c", 0, 0.6487, 0.25], ["O", "8f", 0, 0.24, 0.5335], ["O", "8g", 0.2234, 0.5276, 0.25]], "relaxed_in": "r²SCAN+U (U = 2.5 eV on Fe)", "starting_structure": "a calculated one from the Alexandria database"}, "values": {"neel_temperature_K": null, "mean_field_temperature_K": null, "curie_weiss_temperature_K": -23, "model_keeps_the_order": false, "magnon_bandwidth_meV": null, "mean_spins_with_what_they_induce_μB": {"Fe": 4.0}, "chief_couplings": [{"pair": "Fe–Fe", "distance_Å": 3.04, "neighbours": 2, "spins": "opposed", "J_meV": -0.77}, {"pair": "Fe–Fe", "distance_Å": 5.16, "neighbours": 4, "spins": "parallel", "J_meV": 0.1}, {"pair": "Fe–Fe", "distance_Å": 5.74, "neighbours": 2, "spins": "parallel", "J_meV": -0.76}, {"pair": "Fe–Fe", "distance_Å": 5.99, "neighbours": 8, "spins": "opposed", "J_meV": -0.41}, {"pair": "Fe–Fe", "distance_Å": 6.08, "neighbours": 2, "spins": "parallel", "J_meV": -0.1}, {"pair": "Fe–Fe", "distance_Å": 6.5, "neighbours": 4, "spins": "opposed", "J_meV": 0.06}]}, "ground_state": {"method": "r²SCAN+U", "program": "dft", "energy_above_hull_meV_per_atom": 33, "magnetic_order": "antiferromagnetic"}, "notes_on_the_results": {"notes": ["They are fitted to E = −Σ J e·e over pairs of unit vectors, so a positive J favours parallel spins. There are 6 couplings, out to 6.5 Å, which take in those of longer bonds. The fit misses the energies by 0.00 meV per spin, where those energies span 4.6 meV per spin.", "All of one atom's couplings add up to: Fe +3.27 meV. In such a sum each counts as positive where it favours this order. In the model, parallel spins lie 4.6 meV per spin above this order, with the structure held.", "Cooled in UppASD, the model ends in a spiral or canted state, 0.39 meV per spin below this order. That gain is 19.4% of the cooled state's energy. In that state the Fe–Fe pairs at 5.74 Å that are parallel in this order have a mean cosine of −0.43, and the Fe–Fe pairs at 5.99 Å that are opposed in this order have a mean cosine of −0.53.", "In a classical Monte Carlo (UppASD) the cooled state orders at 10 K, against 16 K in mean field. Since that state isn't the collinear order that was calculated, neither of its temperatures is given as a value.", "The remaining notes are on the crystal's structure and ground state.", "In rougher runs, whose k-points may differ, another magnetic order lies only 1.7 meV per Fe above the one that is given, and has a gap in r²SCAN+U that is about 0.4 eV narrower."]}, "run_times": {"this_property": ["r²SCAN+U single point, 10 runs (spin-polarised): from 15 s (14 atoms, 60 k-points) to 39 s (28 atoms, 30 k-points) on 4 vCPUs (AMD EPYC), summing to 4.7 min.", "r²SCAN+U single point, 5 runs (28 atoms, 36 k-points, spin-polarised): 10 to 16 s each on 16 vCPUs (AMD EPYC), summing to 66 s.", "UppASD, classical Heisenberg Monte Carlo temperature scan with the model's ground state (2 spins and 22 couplings per cell, supercells of some thousands of spins): 27 s on 16 vCPUs (AMD EPYC).", "Together these used 44 vCPU-minutes."]}}